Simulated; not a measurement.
{"formula": "Ag4Ni3Sb2O10", "space_group": "C2/m", "property": "band gap and magnetic moments under pressure", "method": {"name": "r²SCAN+U (U = 2.4 eV on Ni), from cells of slightly less and more volume with the shape and atoms relaxed, at 0 K", "program": "dft", "known_error": "In our tests of r²SCAN on nine mostly stiff crystals without moments, the gap's dE/d ln V was on average 1.0 eV from the measured one and its dE/dP 7 meV per GPa, though a soft crystal's error per GPa can be many times that, and those tests say nothing of a magnet's slopes."}, "notes": ["The slopes leave out spin–orbit coupling, which can change them.", "The remaining notes are on the crystal's structure and ground state.", "In our tests on oxides of divalent Mn or Ni, the gap in r²SCAN with a U was mostly too narrow, by up to 1.8 eV.", "r²SCAN+U can choose the wrong magnetic order, or give one to a crystal that really has none."], "values": {"gap_slope_with_pressure_meV_per_GPa": 12.1, "gap_slope_with_log_volume_eV": -1.47, "least_direct_gap_slope_with_log_volume_eV": -1.47, "log_moment_slope_with_log_volume": 0.01, "hydrostatic_bulk_modulus_GPa": 122}, "structure": {"cell": {"a": 5.312, "b": 15.271, "c": 6.505, "beta": 105.9}, "sites": [["Ag", "4g", 0, 0.1002, 0], ["Ag", "4g", 0, 0.3019, 0], ["Ni", "2c", 0, 0, 0.5], ["Ni", "4h", 0, 0.1999, 0.5], ["Sb", "4h", 0, 0.3992, 0.5], ["O", "4i", 0.3996, 0, 0.6651], ["O", "8j", 0.1065, 0.3039, 0.334], ["O", "8j", 0.1238, 0.1, 0.3352]], "relaxed_in": "r²SCAN+U (U = 2.4 eV on Ni)", "starting_structure": "a guess, made by putting other elements into another crystal's structure, and relaxing or resizing it with learned potentials"}, "ground_state": {"method": "r²SCAN+U", "program": "dft", "energy_above_hull_meV_per_atom": 0, "band_gap_eV": 1.12, "band_gap_with_spin_orbit_eV": 1.11, "magnetic_order": "antiferromagnetic"}, "notes_on_the_results": {"notes": ["With 2% less and more volume (steps of 0.02 in ln V), and the shape and atoms relaxed, in the same magnetic order, the pressure changes by +2.55 and −2.34 GPa, which is a bulk modulus of 122 GPa. Each 1% of volume changes a by 0.39%, b by 0.37% and c by 0.30%, and the angles too.", "The r²SCAN+U gap changes by +30 meV when squeezed and by −29 meV when stretched, so dE/d ln V is −1.47 eV and dE/dP is 12.1 meV per GPa.", "The gap stays direct, so the least direct gap has nearly the same slope.", "The integral of the spin density's size, which is 0.32 μB per atom, changes by −0.03% when squeezed and by +0.02% when stretched, so d ln m/d ln V is 0.01."]}, "run_times": {"this_property": ["r²SCAN+U relaxation in a fixed cell, 9 runs (38 atoms, 96 k-points, spin-polarised): from 93 s (2 steps) to 4.4 min (3 steps) on 16 vCPUs, summing to 28 min.", "r²SCAN+U single point with band energies, 3 runs (38 atoms, 96 k-points, spin-polarised): from 57 s to 3.5 min (both of those: bands at 79 k-points) on 16 vCPUs, summing to 7.7 min.", "Together these used 9.5 vCPU-hours."]}}